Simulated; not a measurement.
{"formula": "Ba2CoInO5", "space_group": "P2_1", "property": "effective masses", "method": {"name": "r²SCAN+U without spin–orbit coupling or phonons, as the bare bands' conductivity masses, averaged over each edge's carriers at 300 K", "program": "The DFT code and BoltzTraP2 26.3.1"}, "notes": ["A carrier's mass is the harmonic mean over directions.", "The distance to the next band is the least at one k-point, among the states within 0.1 eV of the edge.", "Spin–orbit coupling on its heavy atoms can change the masses markedly.", "The moments are held in their order, which a real crystal may have lost at 300 K. Another order, even of nearly the same energy, can halve or double a heavy mass.", "Values are capped at 50 mₑ. A heavier mass is only rough, and the interpolation's noise can make it far too light.", "These masses can depend strongly on the U, and with the same U two codes differed by a quarter in one of our tests. Real carriers in such a crystal may hop as small polarons, which are left out.", "The remaining notes are on the crystal's structure and ground state.", "In our tests on oxides, the gap in r²SCAN with a U missed measured ones by 0.5 eV on average, and was about as often too wide as too narrow.", "r²SCAN+U can choose the wrong magnetic order, or give one to a crystal that really has none.", "With a U, an order of the d orbitals can distort a crystal far more than it really does."], "caution": "Some of these results are doubtful; see the notes after them.", "values": {"electron_mass_mₑ": "over 50", "electron_masses_by_direction_mₑ": {"along b": 45, "normal to the bc plane": "over 50", "along c": "over 50"}, "electron_density_of_states_mass_mₑ": 17, "effective_density_of_conduction_states_at_300_K_per_cm3": 1.8e+21, "distance_to_the_next_conduction_band_of_its_spin_eV": 0.0, "hole_mass_mₑ": 5.9, "hole_masses_by_direction_mₑ": {"along b": 3.0, "at 6° from a": 6.5, "at 6° from the normal to the ab plane": 34}, "hole_density_of_states_mass_mₑ": 6.7, "effective_density_of_valence_states_at_300_K_per_cm3": 4.4e+20, "distance_to_the_next_valence_band_of_its_spin_eV": 0.0}, "structure": {"cell": {"a": 3.455, "b": 10.867, "c": 7.762, "beta": 102.8}, "sites": [["Ba", "2a", 0.1114, 0, 0.2306], ["Ba", "2a", 0.1374, 0.3656, 0.2706], ["Co", "2a", 0.4319, 0.2361, 0.896], ["In", "2a", 0.2123, 0.6589, 0.4162], ["O", "2a", 0.0563, 0.6568, 0.111], ["O", "2a", 0.2873, 0.0305, 0.583], ["O", "2a", 0.3266, 0.2898, 0.6458], ["O", "2a", 0.3484, 0.6785, 0.6932], ["O", "2a", 0.4927, 0.8819, 0.0026]], "relaxed_in": "r²SCAN+U (U = 2.3 eV on Co)", "starting_structure": "a calculated one from the Alexandria database"}, "ground_state": {"method": "r²SCAN+U", "program": "dft", "energy_above_hull_meV_per_atom": 95, "magnetic_order": "antiferromagnetic"}, "notes_on_the_results": {"notes": ["Electrons: 45.3 mₑ along b, 70 normal to the bc plane and 160 along c, with a harmonic mean of 70. Their density-of-states mass, with all bands and valleys, is 17.0 mₑ. At the edge's own wavevector, the next band of its spin lies 0.07 eV higher. Among the states within 0.1 eV of the edge, that vertical distance falls to zero.", "The magnetic cell is twice as large as the crystal's primitive cell. That folds the bands, so the next band can be the same one, brought from another wavevector.", "The remaining notes are on the crystal's structure and ground state.", "The crystal's relaxation began in space group Cmc2_1 with 18 atoms in the primitive cell, and didn't keep that symmetry.", "The crystal lies 95 meV per atom above another structure of this formula, one from our own calculations in space group Imma."], "on_the_method": {"known_error": "We have no test on magnets or on bands as narrow as its electrons' and holes', whose masses depend strongly on the functional and the U, and whose real carriers often hop as small polarons."}}, "run_times": {"this_property": ["r²SCAN+U single point with band energies, 6 runs (36 atoms, 72 k-points, spin-polarised): from 63 s (bands at 1 k-point) to 8.0 min (bands at 320 k-points) on 16 vCPUs, summing to 24 min.", "BoltzTraP2, band interpolation and Boltzmann transport (36 atoms, 36 bands, 241 irreducible k-points): 7 s on 4 vCPUs (Intel Xeon).", "Together these used 6.3 vCPU-hours."]}}